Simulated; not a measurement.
{"formula": "Cs2W(O2)4", "space_group": "P2_1/c", "property": "Bader charges", "method": {"name": "r²SCAN, with Bader's analysis of the density", "program": "our DFT code", "known_error": "In our tests on over 100 crystals, our DFT code's and VASP's mean charges of an element differed by 0.01 e in the median, and by about 0.3 e at most, in perchlorates, where our DFT code's match a calculation with all the electrons."}, "notes": ["A Bader charge is not an oxidation state: in a salt it's usually smaller, and in an alloy it also counts how the atoms share the space.", "Our own script averages the atoms' charges, and gives any maximum of the density on a bond between two like atoms of a non-metal or metalloid to those atoms.", "The values leave out spin–orbit coupling.", "The remaining notes are on the crystal's structure and ground state.", "The gap in r²SCAN is typically 20 to 30% too narrow, by our tests."], "structure": {"cell": {"a": 7.147, "b": 8.995, "c": 13.963, "beta": 116.85}, "sites": [["Cs", "4e", 0.0132, 0.0218, 0.2682], ["Cs", "4e", 0.3444, 0.1892, 0.0912], ["W", "4e", 0.3169, 0.7192, 0.0848], ["O", "4e", 0.0867, 0.7023, 0.6116], ["O", "4e", 0.1435, 0.7365, 0.929], ["O", "4e", 0.2067, 0.5182, 0.077], ["O", "4e", 0.2699, 0.6276, 0.4748], ["O", "4e", 0.293, 0.635, 0.6826], ["O", "4e", 0.3619, 0.5572, 0.1877], ["O", "4e", 0.381, 0.2372, 0.847], ["O", "4e", 0.4398, 0.1462, 0.431]], "relaxed_in": "r²SCAN", "starting_structure": "a calculated one from the Materials Cloud three-dimensional crystals database, as copied in the data set Massive Atomic Diversity"}, "values": {"mean_charges_e": {"Cs": 0.93, "W": 3.04, "O": -0.61}, "mean_basin_volumes_Å3": {"Cs": 35.9, "W": 8.5, "O": 14.9}}, "ground_state": {"method": "r²SCAN", "program": "our DFT code", "energy_above_hull_meV_per_atom": 268, "magnetic_order": "none"}, "run_times": {"this_property": ["Our DFT code, r²SCAN single point with Bader charges (44 atoms, 48 k-points): 47 s on 16 vCPUs (Intel Xeon)."]}}